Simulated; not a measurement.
{"formula": "MgHgS2", "space_group": "P3m1", "property": "point defect", "of": {"defect": "Hg on Mg's site"}, "method": {"name": "r²SCAN supercell at one k-point, searched from several starting structures in PBEsol, corrected for its size, and set against HSE06's band edges", "program": "VASP 6.6.1, with our DFT code for the band edges and the permittivity, and pydefect 0.10.1 for the correction"}, "notes": ["Charges from +4 to −2 were calculated, in a supercell of 48 atoms whose images lie 10.6 Å apart. There, at one mean-value k-point, away from Γ, VASP relaxed 23 defect structures with PBEsol, and then, with r²SCAN, the best at each charge that the defect held. A relaxation stops, often at its first step in the second functional, once it is predicted to gain under 4 meV more in the first or 8 meV in the second, and that gain is counted. One that runs out of steps may have up to 50 meV left. The size correction (after Kumagai and Oba) uses a static permittivity of 10.0 to 12.1 by axis."], "caution": "Some of these results are doubtful; see the notes after them.", "structure": {"cell": {"a": 4.108, "c": 6.66}, "sites": [["Mg", "1a", 0, 0, 0], ["Hg", "1b", "1/3", "2/3", 0.4892], ["S", "1a", 0, 0, 0.6309], ["S", "1b", "1/3", "2/3", 0.105]], "relaxed_in": "r²SCAN", "starting_structure": "a calculated one from the Open Quantum Materials Database"}, "values": {"host_band_gap_eV": 1.73, "stable_charges": [4, 0], "transition_levels": [{"charges": "+4/0", "above_valence_band_eV": 0.03, "below_conduction_band_eV": 1.7}], "formation_energy_with_fermi_level_at_valence_band_top_eV": {"+4": -0.07, "+3": 0.71, "+2": 0.14, "0": 0.04}, "formation_energy_with_fermi_level_in_mid_gap_eV": 0.04, "growth_for_these_energies": {"favours_the_defect": "most", "chemical_potentials_from_elements_at_0_K_eV": {"Hg": -0.48, "Mg": -3.35}, "in_equilibrium_with": ["the phases into which the crystal would decompose, in its place", "solid HgS from the Materials Project", "solid MgS from the Materials Project"]}}, "ground_state": {"method": "r²SCAN", "program": "our DFT code", "energy_above_hull_meV_per_atom": 40, "magnetic_order": "none"}, "notes_on_the_results": {"notes": ["Aligned by the mean electrostatic potential, HSE06's valence-band top lies 0.37 eV below r²SCAN's, and its conduction-band bottom 0.20 eV above r²SCAN's, whose gap is 1.16 eV with the supercell's settings. These values leave out spin–orbit coupling, which narrows the ground state's gap by 0.03 eV. Unless it is said below, a deep level stays put while those edges move, so its depth changes by that edge's shift.", "The level (+4/0) takes more than one electron at once (negative U), and there the charge +3 lies 0.75 eV higher, +2 lies 0.16 eV higher and +1 lies 1.56 eV higher.", "At a charge of 0, it has 4 S at 2.59 Å, where Mg had 4 S at 2.47 Å. At a charge of +4, it has 2 S at 2.37 Å, where Mg had 4 S at 2.47 Å (of which 2 S are now 3.05 to 3.51 Å away), and lies 1.0 Å off the site, and one S atom has moved 2.1 Å off its site, and two S have formed a bond of 2.09 Å.", "At a charge of +2 it or the atoms near it can rearrange, but the best such structure that was found misses being stable by 0.16 eV where it comes nearest: it has 3 S at 2.41 to 2.58 Å, where Mg had 4 S at 2.47 Å (of which 1 S is now 3.59 Å away), and lies 1.0 Å off the site, and one S atom has moved 2.3 Å off its site, and two S have formed a bond of 2.10 Å.", "These energies put the crystal 40 meV per atom above its competing phases of other formulas, so it is taken as level with them, which narrows the chemical potentials' range or fixes them.", "That near the valence-band top, and at so high a charge, (+4/0) may not lie in the gap at all, given the error of the correction for the cell's size.", "With the Fermi level at the valence-band top, the formation energy is 1.58 eV at a charge of +1. By these runs that charge is never stable.", "With the Fermi level less than 0.02 eV above the valence-band top its energy is below zero, so it would form until it had pushed the Fermi level back.", "The size correction reaches 1.8 eV, so the energy at a charge of +4 is less sure. The level (+4/0) lies inside r²SCAN's own valence band, and would leave the gap if it moved with that edge to HSE06's. An electron that might trap itself beside it wasn't sought. This Hg has no valence electron left to give once the defect's charge is 0, so at +4 the further holes are on the host's atoms. Only the nearest neighbours are listed, so longer bonds may be left out.", "The remaining notes are on the crystal's structure and ground state.", "Another structure of this formula, one from Alexandria in space group Pna2_1, lies 5 meV per atom below the crystal.", "Without spin–orbit coupling, a narrow gap in r²SCAN of a compound of Sb, Te, Hg or Tl can be too wide as well as too narrow."], "on_the_method": {"known_error": "This sort of defect wasn't checked systematically, but donors' levels deeper than 0.1 eV were 0.4 eV from measured ones on average, and anion vacancies' 0.6 eV; formation energies were 0.5 eV off for Schottky and Frenkel pairs, nearly all in halides, and a like calculation of neutral oxygen vacancies was 0.8 eV off."}}, "run_times": {"this_property": ["Our DFT code, r²SCAN single point (4 atoms, 144 k-points): 5 s on 4 vCPUs (Intel Xeon).", "Our DFT code, HSE06 single point (4 atoms, 196 k-points): 22 s on 16 vCPUs (Intel Xeon).", "Our DFT code, r²SCAN single point with band energies (4 atoms, 240 k-points, bands at 4 k-points): 5 s on 4 vCPUs (Intel Xeon).", "Our DFT code, r²SCAN DFPT Γ-point phonons, permittivity and Born charges with their ground state (4 atoms, 288 k-points, 1,125-point k-mesh for the density and further k-points of its own for the field's response): 25 s on 16 vCPUs (AMD EPYC).", "pydefect, finite-size charge corrections, 23 runs: 2 to 6 s each on 4 vCPUs, summing to 51 s.", "Its runs, timed or not, include those on the perfect crystal, and any on an element, but not those behind its hull of competing phases."]}}